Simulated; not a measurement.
{"formula": "BaSi2P2", "space_group": "P4_2mc", "property": "point defect", "of": {"defect": "P vacancy"}, "method": {"name": "DD-RSH-CAM supercell at one k-point, with the atoms held where r²SCAN left them after a search in PBEsol, and corrected for its size", "program": "VASP 6.6.1, with our DFT code for the band gap and the permittivities, and pydefect 0.10.1 for the correction"}, "notes": ["Charges from +3 to −1 were calculated, in a supercell of 60 atoms whose images lie 10.6 Å apart. There, at one mean-value k-point, away from Γ, VASP relaxed 15 defect structures with PBEsol, and then, with r²SCAN, the best at each charge that the defect held. A relaxation stops, often at its first step in the second functional, once it is predicted to gain under 4 meV more in the first or 8 meV in the second, and that gain is counted. One that runs out of steps may have up to 50 meV left. The size correction (after Kumagai and Oba) uses a static permittivity of 14.7 to 16.7 by axis."], "structure": {"cell": {"a": 7.509, "c": 8.347}, "sites": [["Ba", "2a", 0, 0, 0], ["Ba", "2c", 0, 0.5, 0.0302], ["Si", "4e", 0.1671, 0.5, 0.6136], ["Si", "4e", 0.3347, 0.5, 0.3704], ["P", "8f", 0.2382, 0.257, 0.7578]], "relaxed_in": "r²SCAN", "starting_structure": "a guess, made by putting other elements into another crystal's structure, and relaxing or resizing it with learned potentials"}, "values": {"host_band_gap_eV": 1.32, "stable_charges": [1, 0, -1], "transition_levels": [{"charges": "+1/0", "above_valence_band_eV": 0.59, "below_conduction_band_eV": 0.73}, {"charges": "0/-1", "above_valence_band_eV": 0.84, "below_conduction_band_eV": 0.48}]}, "ground_state": {"method": "r²SCAN", "program": "our DFT code", "energy_above_hull_meV_per_atom": 0, "magnetic_order": "none"}, "notes_on_the_results": {"notes": ["VASP then ran DD-RSH-CAM on five of the defect's structures and on the perfect cell, with the atoms held. Those are the states that were stable in r²SCAN or might become so, and the hybrid hasn't tested any other charge. The valence-band top is the perfect cell's highest level, moved by r²SCAN's step from its k-point to the true top, and the gap of 1.3 eV is DD-RSH-CAM's by our DFT code. DD-RSH-CAM's share of exact exchange falls from 100% at short range to 10% at long range, which is the inverse of the crystal's electronic permittivity, and is half way between at 0.4 Å.", "As the Fermi level rises through the gap, the defect's charge goes from +1 to 0, then −1. (+1/0) lies 0.59 eV above the valence-band top and 0.73 eV below the conduction-band bottom. (0/−1) lies 0.84 eV above the valence-band top and 0.48 eV below the conduction-band bottom.", "Counting from the valence-band top, the study from r²SCAN's energies, in HSE06's gap of 1.3 eV, has (+1/0) at 0.57 eV; (0/−1) at 0.86 eV. That puts (+1/0) 0.77 eV and (0/−1) 0.48 eV below HSE06's conduction-band bottom.", "At a charge of +1, its 2 nearest Si (at first 2.25 Å away) move about 0.2 Å inwards. At a charge of 0, with one unpaired electron and 51% of the atoms' spin on two Si, its 2 nearest Si (at first 2.25 Å away) move about 0.1 Å inwards. At a charge of −1, its 2 nearest Si (at first 2.25 Å away) move about 0.1 Å inwards.", "The remaining notes are on the crystal's structure and ground state.", "At its size, the gap in r²SCAN is typically 20 to 40% too narrow, by our tests, and can be under half the real one."], "on_the_method": {"known_error": "This sort of defect wasn't checked systematically, but donors' levels deeper than 0.1 eV were 0.4 eV from measured ones on average, and anion vacancies' 0.2 eV."}}, "run_times": {"this_property": ["Our DFT code, r²SCAN DFPT permittivity and Born charges with their ground state (20 atoms, 48 k-points, further k-points of its own for the field's response): 55 s on 16 vCPUs (AMD EPYC).", "Our DFT code, RPA@r²SCAN dielectric matrix at one q-point with its ground state (20 atoms, 1 k-point, 1,963 empty bands, 150 eV screening cutoff): 57 s on 16 vCPUs (Intel Xeon).", "Our DFT code, DD-RSH-CAM single point (20 atoms, 32 k-points): 1.8 min on 16 vCPUs (Intel Xeon).", "Our DFT code, DD-RSH-CAM's screened stand-in single point with band energies (20 atoms, 32 k-points, bands at 2 k-points): 2.8 min on 16 vCPUs (Intel Xeon).", "Our DFT code, r²SCAN single point (20 atoms, 3×3×3 k-mesh): 17 s on 4 vCPUs (Intel Xeon).", "Our DFT code, HSE06 single point with band energies (20 atoms, 32 k-points, bands at 2 k-points): 4.5 min on 16 vCPUs (Intel Xeon).", "Our DFT code, r²SCAN single point with band energies (20 atoms, 54 k-points, bands at 4 k-points): 25 s on 4 vCPUs (Intel Xeon).", "Our DFT code, r²SCAN DFPT Γ-point phonons, permittivity and Born charges with their ground state (20 atoms, 48 k-points, further k-points of its own for the field's response): 1.7 min on 16 vCPUs (AMD EPYC).", "pydefect, finite-size charge corrections, 25 runs: 1 to 4 s each on 4 vCPUs, summing to 64 s.", "Its runs, timed or not, include those on the perfect crystal, and the semilocal search for the defect's structures."]}}